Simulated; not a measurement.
{"formula": "Li2Ga3SbO8", "space_group": "R-3m", "property": "spin–orbit splittings at the band edges", "method": {"name": "r²SCAN with spin–orbit coupling", "program": "dft", "known_error": "In our tests on 11 semiconductors with no atom heavier than tellurium, r²SCAN's split-off energies were typically 5% under the measured ones (in Carrier and Wei, arXiv:cond-mat/0403409), while its gaps are usually too narrow, and its spin splittings have had only one test against measurement (Sakano et al., arXiv:1205.3005)."}, "notes": ["The bands, and so the gap, were made self-consistent with spin–orbit coupling, with no atom moved.", "The crystal has an inversion, which with time reversal keeps every level twofold, so no band's spins are split.", "Coordinates of k are in the reciprocal axes of the conventional cell.", "The remaining notes are on the crystal's structure and ground state.", "The gap in r²SCAN is typically 20 to 30% too narrow, by our tests."], "structure": {"cell": {"a": 5.877, "c": 14.786}, "sites": [["Li", "6c", 0, 0, 0.3681], ["Ga", "9d", 0.5, 0, 0.5], ["Sb", "3a", 0, 0, 0], ["O", "6c", 0, 0, 0.2325], ["O", "18h", 0.1525, 0.8475, 0.0848]], "relaxed_in": "r²SCAN", "starting_structure": "a calculated one, made by putting other elements into a structure from the Materials Project or the Crystallography Open Database and relaxing it with the learned potential PET-OMat"}, "values": {"r²SCAN_gap_without_the_coupling_eV": 3.67, "r²SCAN_gap_with_the_coupling_eV": 3.67, "valence_top_at": "zone-boundary point k = (0, 0, 1.5)", "conduction_bottom_at": "Γ", "valence_spin_splitting_meV": 0, "valence_spin_splitting_coefficient_α_eV_Å": 0, "conduction_spin_splitting_meV": 0, "conduction_spin_splitting_coefficient_α_eV_Å": 0}, "ground_state": {"method": "r²SCAN", "program": "dft", "energy_above_hull_meV_per_atom": 20, "magnetic_order": "none"}, "notes_on_the_results": {"notes": ["Without the coupling, neither edge is a threefold level that lies clear of the other bands, so no split-off energy is given."]}, "run_times": {"this_property": ["r²SCAN+SOC single point with band energies (14 atoms, 4×4×4 k-mesh, with a search for the band edges over many further k-points): 7 s on 16 vCPUs (AMD EPYC)."]}}